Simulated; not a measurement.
{"formula": "Y3SbSe6", "space_group": "Cmc2_1", "property": "relaxed structure and formation energy", "method": {"name": "r²SCAN+rVV10", "program": "dft"}, "notes": ["A learned potential took the relaxation's first steps, and DFT finished it. No distortion of lower symmetry was looked for, except any that an order of spins or orbitals brings, so the crystal may be unstable against one.", "The values with spin–orbit coupling rest on a further run, with no atom moved. All the others leave it out.", "The hull is built from a list of measured and predicted phases of these elements, in the same method. Most of those were relaxed by a learned potential and then loosely by DFT, which in a few left the potential's cell as it was.", "In our tests the cohesive energies of 22 transition metals missed by 0.4 eV per atom on average, and a compound carries its elements' errors in proportion.", "A label such as Y1 counts that element's sites, in the structure's order.", "The formation energy is relative to hcp Y (ferromagnetic in r²SCAN+rVV10, unlike the real metal; the moments lower that metal by about 40 meV per Y atom), rhombohedral Sb and trigonal Se.", "Our list of phases has no other structure of this formula, so none was compared.", "Without spin–orbit coupling, a narrow gap in r²SCAN+rVV10 of a compound of Sb, Te, Hg or Tl can be too wide as well as too narrow."], "values": {"formation_energy_eV_per_atom": -1.645, "energy_above_hull_meV_per_atom": 71, "cohesive_energy_eV_per_atom": 4.85, "band_gap_eV": 1.05, "gap_is_direct": false, "least_direct_gap_eV": 1.26, "density_g_per_cm3": 5.34, "volume_Å3_per_atom": 26.82, "magnetic_order": "none", "formation_energy_with_spin_orbit_eV_per_atom": -1.642, "band_gap_with_spin_orbit_eV": 1.03, "least_direct_gap_with_spin_orbit_eV": 1.22, "dimensions_of_bonding": 3, "is_polar": true, "nearest_neighbours_Å": {"Sb–Se": 2.64, "Y–Se": 2.84}, "neighbours": {"Y1 and Y2": "7 Se at 2.84 to 3.14 Å", "Sb": "5 Se at 2.64 to 3.14 Å", "Se1 and Se4": "1 Sb at 2.64 to 2.75 Å and 3 Y at 2.89 to 3.06 Å", "Se2": "4 Y (2 at 2.89 and 2 at 3.14 Å) and 2 Sb at 2.96 and 3.14 Å", "Se3": "4 Y at 2.84 to 2.92 Å"}, "lowest_mixture_of_other_formulas": [{"formula": "Y2Se3", "space_group": "Fddd", "share_of_atoms": 0.75, "formation_energy_eV_per_atom": -2.192, "structure_is_from": "the Materials Project"}, {"formula": "Sb2Se3", "space_group": "Pnma", "share_of_atoms": 0.25, "formation_energy_eV_per_atom": -0.289, "structure_is_from": "the Materials Project"}], "energy_above_that_mixture_meV_per_atom": 71}, "structure": {"cell": {"a": 11.007, "b": 13.876, "c": 7.023}, "sites": [["Y", "4a", 0, 0.0931, 0], ["Y", "8b", 0.1834, 0.3999, 0.1039], ["Sb", "4a", 0, 0.3205, 0.6194], ["Se", "4a", 0, 0.2662, 0.2422], ["Se", "4a", 0, 0.4914, 0.8708], ["Se", "8b", 0.1664, 0.0343, 0.2967], ["Se", "8b", 0.1693, 0.2323, 0.8218]], "relaxed_in": "r²SCAN+rVV10", "before_relaxation": {"source": "a calculated one from the Alexandria database", "space_group": "Cmc2_1", "cell": {"a": 11.107, "b": 13.995, "c": 7.089}, "sites": [["Y", "4a", 0, 0.0938, 0], ["Y", "8b", 0.1839, 0.3997, 0.1017], ["Sb", "4a", 0, 0.3218, 0.6199], ["Se", "4a", 0, 0.2678, 0.2403], ["Se", "4a", 0, 0.4916, 0.8695], ["Se", "8b", 0.1658, 0.0329, 0.2965], ["Se", "8b", 0.1694, 0.2326, 0.8221]]}}, "notes_on_the_results": {"notes": ["Through its 7 Se, Y1 shares edges with 8 Y and 1 Sb, and corners with 2 Y and 1 Sb. Through its 7 Se, Y2 shares a face with 1 Y, edges with 5 Y and 3 Sb, and corners with 5 Y and 1 Sb. Through its 5 Se, Sb shares edges with 7 Y, and corners with 3 Y and 2 Sb (Sb–Se–Sb 177°).", "No moments survive from a start with parallel spins.", "The band gap is indirect, from a point near k = (0.03, 1, 0.22) to a point near k = (0, 0, 0.27). The least direct gap lies at a point near k = (0, 1, 0.17). Here k is in the reciprocal axes of the conventional cell."], "on_the_method": {"known_error": "On compounds with a large volume per atom in our tests, it missed measured formation enthalpies by 0.06 eV per atom and volumes by 1.7% on average. Its competing phases and elements may have used any of our builds. Put on one zero, their energies agreed within 0.13 meV per atom in nine of ten, but about one magnetic run in fifty ended in another state."}}, "run_times": {"relaxation_and_ground_state": ["The learned potential PET-MAD, first guess at the structure, which DFT may not use (20 atoms): 13 s on 4 vCPUs (AMD EPYC).", "r²SCAN+rVV10 single point, 2 runs (20 atoms, 16 k-points): 10 s and 26 s (spin-polarised) on 4 vCPUs.", "r²SCAN+rVV10 single point (20 atoms, 90 k-points): 14 s on 16 vCPUs (Intel Xeon).", "r²SCAN+rVV10 relaxation (20 atoms, 16 k-points, 6 steps): 11 s on 16 vCPUs (Intel Xeon).", "r²SCAN+rVV10 single point with band energies, 3 runs (20 atoms, 16 k-points): from 9 s (bands at 11 k-points) to 40 s (bands at 48 k-points) on 16 vCPUs (Intel Xeon), summing to 64 s.", "r²SCAN+rVV10+SOC single point with band energies (20 atoms, 16 k-points, bands at 12 k-points): 38 s on 16 vCPUs (Intel Xeon).", "Together these used 37 vCPU-minutes."]}}